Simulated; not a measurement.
{"formula": "Rb2TlNpS4", "space_group": "P2/m", "property": "altermagnetism and spin splitting", "method": {"name": "r²SCAN+rVV10", "program": "dft", "known_error": "Its classing of a given order agreed with a second analysis for all 137 antiferromagnets in our tests, so it is as sure as the calculated order and structure."}, "notes": ["The values leave out spin–orbit coupling.", "The remaining notes are on the crystal's structure and ground state.", "A partly filled 5f shell has several states in r²SCAN, and a calculation can end in one that is up to 0.1 eV per atom above the lowest, with another gap and another ranking of the magnetic orders.", "The moments on neptunium are the spins alone, without the orbital moment, which opposes the spin and is usually as large or larger. The real moments on neptunium, and their order, may be quite different, or they may vanish.", "r²SCAN puts the filled 5f levels of neptunium too high and the empty ones too low, so the real gap may be much wider than r²SCAN's.", "r²SCAN+rVV10 can choose the wrong magnetic order, or give one to a crystal that really has none."], "values": {"is_altermagnet": false, "largest_spin_moment_within_a_sphere_μB": 2.61}, "structure": {"cell": {"a": 7.55, "b": 4.146, "c": 7.806, "beta": 107.72}, "sites": [["Rb", "1a", 0, 0, 0], ["Rb", "1e", 0.5, 0.5, 0], ["Tl", "1f", 0, 0.5, 0.5], ["Np", "1g", 0.5, 0, 0.5], ["S", "2m", 0.2825, 0, 0.6931], ["S", "2n", 0.2958, 0.5, 0.3054]], "relaxed_in": "r²SCAN+rVV10", "starting_structure": "a calculated one from the Alexandria database"}, "ground_state": {"method": "r²SCAN+rVV10", "program": "dft", "energy_above_hull_meV_per_atom": 70, "magnetic_order": "antiferromagnetic"}, "notes_on_the_results": {"notes": ["In the calculated order, spins are parallel out to 4.15 Å, and opposed in all of the Np–Np pairs at 7.55 Å and in all at 7.81 Å. The real crystal's pattern can be another.", "It isn't an altermagnet, since a translation takes one spin's atoms to the other's, which makes the two spins' bands the same at every k-point. None of the orders that were searched is one."]}}